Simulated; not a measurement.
{"material": "amorphous SiO₂/largely crystalline HfO₂ with an oxide layer of 75% Ca and 25% Na", "family": "dipole layers between amorphous silica and largely crystalline hafnia", "design": {"dopant": "Ca", "codopant": "Na", "share": 25}, "added_cations_1e14_per_cm2": {"Ca": 5.44, "Na": 1.81}, "method": "Learned potentials made this structure. NEP89 quenched the two films, and PET-MAD relaxed them, and then, with every mass set to 25 u, melted the middle of the stack at 5000 K, held it at 3200 K for 4.5 ps, cooled it to 1400 K in 9 ps and then to 100 K, and relaxed it. r²SCAN at 500 eV (PAW, Γ point, dipole correction) then relaxed it for up to 12 steps, towards 0.12 eV/Å. Atoms tagged 0 stayed where the potentials put them, and those tagged 2 moved as one body. The undoped stacks' and crystalline oxides' values were calculated beforehand in the DFT code, with the same PAW files. A threshold shift is the vacuum step of a blank, which is the same stack with a layer of HfO₂, less this stack's.", "check_against_measurements": "This method missed its check: for six elements, differences between mean shifts were 0.32 V off, where 0.25 was allowed and predicting no change gives 0.44. That supports a large change's direction, and not its size. The other quantities are unchecked. No measured shift was compared for Ca. No measured shift was compared for Na.", "limits": "There is no silicon channel, gate metal or fixed charge, and the layer was put at the interface by hand. The potentials have no explicit long-range electrostatics. PET-MAD's energies favour large dipoles more than r²SCAN's do, so it probably exaggerates differences between layers. The slab's free faces can set its gap. The melt's height is fixed by an assumed volume for each oxide, which the added thickness mostly repeats.", "note": "This is one small glass. Its step scatters from glass to glass by 0.6 to 1.2 V, depending on the layer, so only the mean of many is a prediction. A state's shares are as the DFT code divides it among the atoms, and another division would give other shares.", "zero_of_the_shifts": "The blank only adds HfO₂ to HfO₂, which should shift nothing, yet its vacuum step lies 0.26 ± 0.05 V from that of the stack with no layer, for an unknown cause. So the zero of these shifts is unsure by about that much, and those from the blank were mostly more negative than the measured ones.", "threshold_shift_of_all_cells_V": {"mean": -1.138, "standard_error": 0.086, "cells": 128, "mean_from_the_stack_with_no_layer": -0.874}, "r2SCAN": {"vacuum_step_hafnia_less_silica_eV": -1.77, "slab_gap_eV": 3.364, "highest_filled_state_shares": {"O": 0.94, "Si": 0.04, "Hf": 0.0, "Na": 0.0, "Ca": 0.02}, "lowest_empty_state_shares": {"O": 0.41, "Si": 0.0, "Hf": 0.59, "Na": 0.0, "Ca": 0.0}, "threshold_shift_V": 1.022, "largest_force_left_eV_per_angstrom": 0.115, "dopants": {"Ca": {"effective_coordination_number": 4.59, "oxygen_bond_angstrom": 2.364, "share_of_its_oxygens_on_Si": 0.79, "share_of_its_oxygens_on_Hf": 0.33}, "Na": {"effective_coordination_number": 4.88, "oxygen_bond_angstrom": 2.489, "share_of_its_oxygens_on_Si": 0.5, "share_of_its_oxygens_on_Hf": 0.7}}, "Si_O_Si_bridges": 39, "oxygens_on_one_Si": 18, "O_O_bonds": 0}, "structure_from_the_learned_potentials": {"cell_angstrom": [10.5, 10.5, 28.0], "elements": "O Si Si O Si Si O O O O O O O O Si Si O Si O O Si O Si O O O O O O O O O Si Si Si Si O Si O O O O O O O O O Si Si Si O O Si O Si Si Si O O Si O Si O O O O O O O O Si O O O O Hf O Hf Hf O O Hf O O Hf O O O O O O O O O Hf O O O O Hf Hf O Hf Hf Hf O O Hf O Hf O O Hf Hf Hf O Hf O Hf Hf O Hf O O O O O O O O O O O O Hf O O Hf O O Hf Hf O O O Na Ca Ca Ca Ca O O O O O Ca O Ca Na", "tags": "001111010100100111101010100001111000001110011111100001000101111000001001212112212111211222221112121212211222212222211212111111122121111222211212111111111111111", "positions_angstrom": [[3.792, 8.636, 7.479], [7.759, 6.128, 5.746], [8.256, 1.832, 13.092], [5.17, 9.658, 12.076], [0.19, 8.59, 8.782], [0.247, 9.136, 11.092], [2.529, 9.743, 5.55], [4.097, 4.945, 9.671], [0.84, 8.974, 7.353], [9.607, 7.426, 8.657], [9.82, 1.981, 7.882], [0.315, 0.647, 5.862], [1.157, 8.162, 10.067], [5.934, 2.507, 5.456], [5.158, 8.145, 8.22], [4.933, 9.881, 10.514], [6.458, 7.303, 14.166], [3.175, 1.242, 8.915], [6.907, 2.198, 13.873], [5.305, 6.587, 7.838], [10.388, 2.987, 13.002], [7.894, 6.068, 7.357], [4.181, 4.535, 13.372], [7.062, 10.428, 5.41], [2.808, 2.613, 9.729], [6.581, 5.103, 5.298], [7.075, 1.338, 7.608], [5.059, 8.904, 5.172], [7.426, 7.683, 5.337], [5.06, 8.385, 9.802], [3.51, 0.077, 10.056], [6.194, 0.217, 9.881], [6.903, 5.937, 13.365], [0.003, 4.905, 5.885], [1.467, 10.311, 6.635], [2.9, 5.617, 5.679], [6.392, 8.9, 7.478], [5.436, 4.038, 5.763], [3.463, 3.979, 12.025], [2.938, 0.206, 13.788], [6.641, 2.725, 9.758], [0.161, 3.307, 5.732], [8.515, 2.015, 5.559], [5.583, 5.19, 12.717], [9.653, 6.355, 15.842], [9.112, 2.834, 11.924], [1.428, 4.8, 10.595], [6.377, 8.361, 15.426], [6.083, 1.523, 8.87], [7.073, 1.446, 5.989], [10.377, 5.223, 7.484], [4.625, 1.343, 8.187], [3.629, 8.592, 5.843], [8.766, 5.156, 9.696], [6.535, 8.962, 5.839], [9.963, 1.967, 6.261], [4.356, 5.309, 8.103], [7.556, 4.902, 14.412], [9.2, 5.596, 5.164], [2.825, 4.093, 10.499], [1.212, 10.138, 11.879], [1.466, 0.461, 13.272], [10.031, 9.85, 9.719], [1.372, 5.433, 5.211], [4.016, 4.548, 5.092], [2.956, 5.472, 7.304], [5.168, 4.098, 7.378], [2.117, 0.875, 7.708], [7.364, 7.996, 16.678], [3.246, 7.139, 5.271], [9.157, 5.873, 8.337], [9.444, 2.307, 14.215], [4.255, 7.438, 22.908], [8.283, 0.447, 12.349], [0.758, 10.252, 22.863], [5.705, 1.706, 18.814], [4.398, 9.079, 19.314], [0.757, 3.632, 21.373], [4.258, 8.884, 21.386], [0.042, 4.513, 13.459], [6.009, 5.047, 20.892], [2.028, 6.293, 18.976], [8.135, 5.453, 18.233], [2.699, 5.298, 17.433], [4.256, 3.631, 21.375], [5.435, 6.743, 18.695], [3.6, 5.73, 14.316], [6.009, 10.297, 20.902], [0.756, 4.997, 22.848], [7.754, 10.251, 22.863], [7.759, 4.998, 22.848], [2.507, 5.046, 20.892], [5.449, 5.106, 16.576], [6.607, 9.786, 14.757], [2.696, 9.94, 18.741], [7.754, 2.194, 22.904], [0.146, 3.758, 16.727], [7.754, 7.438, 22.907], [2.254, 7.86, 15.25], [6.006, 6.293, 22.478], [6.107, 8.586, 18.344], [4.255, 2.192, 22.906], [0.757, 8.885, 21.389], [9.501, 4.469, 15.315], [9.395, 3.445, 18.307], [2.507, 2.517, 21.091], [9.507, 7.771, 21.097], [7.757, 8.884, 21.387], [9.505, 10.297, 20.907], [6.103, 4.948, 18.565], [6.006, 7.77, 21.095], [2.506, 10.298, 20.904], [9.506, 6.292, 22.478], [9.505, 1.05, 22.487], [2.506, 6.293, 22.478], [0.2, 6.626, 18.672], [9.098, 7.054, 17.565], [0.757, 2.194, 22.903], [9.47, 10.103, 18.78], [6.006, 1.046, 22.485], [1.984, 0.1, 16.993], [1.068, 9.296, 15.904], [8.115, 3.429, 16.44], [6.651, 0.075, 18.137], [0.704, 3.667, 19.272], [5.698, 2.284, 16.92], [9.428, 1.426, 18.161], [9.506, 2.518, 21.093], [4.261, 10.25, 22.86], [7.416, 3.213, 19.205], [4.258, 4.997, 22.849], [2.613, 7.876, 17.911], [4.574, 3.287, 14.321], [0.773, 9.44, 19.328], [3.564, 6.644, 16.166], [9.507, 5.046, 20.891], [6.005, 2.518, 21.092], [7.755, 3.633, 21.374], [2.507, 7.772, 21.096], [4.584, 3.652, 19.185], [6.244, 3.572, 15.543], [2.506, 1.048, 22.486], [8.027, 8.594, 19.168], [0.757, 7.438, 22.907], [7.769, 6.331, 12.097], [7.8, 0.894, 16.202], [2.486, 3.007, 17.986], [8.958, 1.644, 9.724], [5.054, 0.792, 13.763], [10.14, 5.958, 11.396], [1.157, 2.031, 12.827], [4.972, 8.207, 16.282], [3.775, 1.156, 18.752], [9.773, 8.248, 11.963], [9.897, 9.056, 17.06], [7.579, 8.884, 12.501], [0.43, 10.362, 14.384], [6.689, 4.794, 10.484], [3.297, 8.468, 13.146]]}, "structure_after_r2SCAN": {"cell_angstrom": [10.5, 10.5, 28.0], "elements": "O Si Si O Si Si O O O O O O O O Si Si O Si O O Si O Si O O O O O O O O O Si Si Si Si O Si O O O O O O O O O Si Si Si O O Si O Si Si Si O O Si O Si O O O O O O O O Si O O O O Hf O Hf Hf O O Hf O O Hf O O O O O O O O O Hf O O O O Hf Hf O Hf Hf Hf O O Hf O Hf O O Hf Hf Hf O Hf O Hf Hf O Hf O O O O O O O O O O O O Hf O O Hf O O Hf Hf O O O Na Ca Ca Ca Ca O O O O O Ca O Ca Na", "tags": "001111010100100111101010100001111000001110011111100001000101111000001001212112212111211222221112121212211222212222211212111111122121111222211212111111111111111", "positions_angstrom": [[3.792, 8.636, 7.479], [7.759, 6.128, 5.746], [8.421, 1.815, 12.87], [5.244, 9.655, 12.037], [0.208, 8.553, 8.767], [0.346, 9.086, 11.064], [2.529, 9.743, 5.55], [4.096, 4.937, 9.657], [0.84, 8.974, 7.353], [9.586, 7.428, 8.651], [9.82, 1.981, 7.882], [0.315, 0.647, 5.862], [1.188, 8.073, 10.016], [5.934, 2.507, 5.456], [5.158, 8.145, 8.22], [4.969, 9.869, 10.486], [6.48, 7.265, 13.985], [3.181, 1.222, 8.906], [7.068, 2.174, 13.646], [5.305, 6.587, 7.838], [10.559, 2.965, 12.776], [7.894, 6.068, 7.357], [4.286, 4.473, 13.247], [7.062, 10.428, 5.41], [2.821, 2.591, 9.701], [6.581, 5.103, 5.298], [7.075, 1.338, 7.608], [5.059, 8.904, 5.172], [7.426, 7.683, 5.337], [5.072, 8.363, 9.802], [3.545, 0.059, 10.038], [6.223, 0.187, 9.829], [6.982, 5.929, 13.177], [0.003, 4.905, 5.885], [1.467, 10.311, 6.635], [2.9, 5.617, 5.679], [6.392, 8.9, 7.478], [5.436, 4.038, 5.763], [3.492, 3.935, 11.956], [3.056, 0.18, 13.705], [6.626, 2.703, 9.772], [0.161, 3.307, 5.732], [8.515, 2.015, 5.559], [5.683, 5.117, 12.568], [9.816, 6.326, 15.621], [9.274, 2.817, 11.716], [1.436, 4.749, 10.546], [6.506, 8.337, 15.224], [6.079, 1.519, 8.862], [7.073, 1.446, 5.989], [10.377, 5.223, 7.484], [4.625, 1.343, 8.187], [3.629, 8.592, 5.843], [8.796, 5.13, 9.677], [6.535, 8.962, 5.839], [9.963, 1.967, 6.261], [4.356, 5.309, 8.103], [7.728, 4.905, 14.174], [9.2, 5.596, 5.164], [2.84, 4.062, 10.453], [1.393, 10.062, 11.76], [1.61, 0.439, 13.12], [10.09, 9.803, 9.719], [1.372, 5.433, 5.211], [4.016, 4.548, 5.092], [2.956, 5.472, 7.304], [5.168, 4.098, 7.378], [2.117, 0.875, 7.708], [7.498, 7.911, 16.439], [3.246, 7.139, 5.271], [9.157, 5.873, 8.337], [9.607, 2.283, 13.989], [4.398, 7.349, 22.625], [8.428, 0.444, 12.094], [0.901, 10.163, 22.58], [5.852, 1.627, 18.534], [4.542, 9.021, 19.046], [0.9, 3.543, 21.09], [4.401, 8.795, 21.103], [0.22, 4.483, 13.26], [6.152, 4.958, 20.608], [2.152, 6.168, 18.74], [8.274, 5.396, 17.99], [2.863, 5.212, 17.196], [4.4, 3.542, 21.092], [5.558, 6.676, 18.409], [3.725, 5.67, 14.182], [6.152, 10.208, 20.618], [0.899, 4.909, 22.565], [7.898, 10.163, 22.58], [7.902, 4.91, 22.565], [2.65, 4.957, 20.609], [5.635, 5.046, 16.329], [6.81, 9.748, 14.552], [2.826, 9.849, 18.465], [7.898, 2.105, 22.621], [0.328, 3.705, 16.471], [7.898, 7.35, 22.624], [2.396, 7.804, 15.046], [6.149, 6.205, 22.195], [6.244, 8.529, 18.106], [4.398, 2.103, 22.623], [0.9, 8.797, 21.105], [9.68, 4.448, 15.084], [9.552, 3.39, 18.04], [2.651, 2.428, 20.808], [9.65, 7.682, 20.814], [7.9, 8.796, 21.104], [9.649, 10.209, 20.624], [6.257, 4.886, 18.311], [6.149, 7.682, 20.812], [2.649, 10.209, 20.621], [9.649, 6.204, 22.195], [9.648, 0.962, 22.204], [2.65, 6.205, 22.195], [0.34, 6.553, 18.422], [9.231, 7.007, 17.338], [0.9, 2.105, 22.62], [9.581, 10.05, 18.505], [6.149, 0.958, 22.202], [2.109, 0.002, 16.727], [1.17, 9.227, 15.644], [8.297, 3.398, 16.2], [6.885, 0.013, 17.906], [0.881, 3.616, 18.994], [5.902, 2.197, 16.637], [9.605, 1.382, 17.908], [9.649, 2.43, 20.81], [4.404, 10.161, 22.577], [7.565, 3.136, 18.937], [4.401, 4.909, 22.566], [2.769, 7.767, 17.706], [4.705, 3.207, 14.16], [0.895, 9.379, 19.046], [3.716, 6.62, 16.003], [9.651, 4.957, 20.608], [6.148, 2.43, 20.809], [7.898, 3.544, 21.091], [2.65, 7.683, 20.813], [4.742, 3.559, 18.899], [6.435, 3.526, 15.297], [2.65, 0.96, 22.203], [8.175, 8.49, 18.91], [0.9, 7.349, 22.624], [7.789, 6.402, 11.902], [8.027, 0.856, 15.945], [2.615, 2.922, 17.646], [8.93, 1.493, 9.68], [5.166, 0.781, 13.688], [10.199, 5.952, 11.315], [1.316, 1.992, 12.624], [5.106, 8.244, 16.092], [3.934, 1.063, 18.44], [9.896, 8.228, 11.987], [10.008, 8.998, 16.803], [7.672, 8.881, 12.352], [0.521, 10.365, 14.193], [6.702, 4.811, 10.334], [3.466, 8.416, 13.019]]}, "run_times": ["melt and quench of 2 cells with the learned potential PET-MAD, 64 runs (159 atoms): 2,047 to 5,089 s each on 4 vCPUs (AMD EPYC, Intel Xeon).", "r²SCAN relaxation, 128 runs (159 atoms): 94 to 1,174 s each on 16 vCPUs (AMD EPYC, Intel Xeon).", "HSE06 single point, 4 runs (159 atoms): 416 to 817 s each on 16 vCPUs (AMD EPYC, Intel Xeon)."]}